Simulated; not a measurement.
{"film": "NiSi", "face": "NiSi(111)", "precursor": "NiCl2", "co_reactants": ["SiH2Cl2"], "about": "A calculated cycle of thermal atomic layer deposition (ALD), in growth on one face of the film itself, so it says nothing of nucleation on another material. Its values are calculated, and use a measurement only where they say so. The precursor and the process may never have been tried, and volatility wasn't calculated. * marks an adsorbed species, (g) a gas and (s) a solid. Formulas show which atoms are joined, and no multiple bonds.", "caveat": "In rev-vdW-DF2's tests of this slab with Cl, CO and an adatom, a finer k-mesh than the energies' moved an energy of adsorption by up to 0.01 eV (0.8%), a wider cell (where the site was the same) by 0.009 eV (0.7%), and more held layers by 0.03 eV (2.3%), where the percentages are of those energies' mean size.", "series": ["Thermal ALD on NiSi(111) with SiH2Cl2, in which the metal's precursor changes", "Thermal ALD on NiSi(111) from NiCl2, in which the co-reactant changes", "Thermal ALD from NiCl2 and SiH2Cl2, in which the film or its face changes"], "conditions": "NiCl2 at 10 Pa for 2 s, then SiH2Cl2 at 100 Pa for 10 s, each followed by 5 s in vacuum. Single NiCl2 units are in equilibrium with larger molecules, which are taken to land as such units with no barrier.", "method": {"slab": "The slab was cut from the crystal at rev-vdW-DF2's lattice (a = 5.156, b = 3.364, c = 5.600 Å), and is 8.2 Å thick, with its lowest 57% of atoms held and Ni and Si outermost. In rev-vdW-DF2 it had the lowest surface energy, by only 1 to 3%, of 39 endings of 9 low-index faces that aren't polar, each in its smallest cell, at chemical potentials midway between those of the film's equilibria with its two neighbouring solids.", "dft": "Plane-wave PAW DFT in our DFT code. Each adsorbed fragment and each step was calculated alone on a slab about 11 to 14 Å wide. Learned potentials proposed poses and paths, and rev-vdW-DF2 gave the structures and the adsorbates' harmonic vibrations. r²SCAN+rVV10, optB88-vdW and RPBE are single points on those. optB88-vdW is close kin to rev-vdW-DF2, so their agreement shows little. RPBE has no dispersion, and can leave a molecule unbound on those structures, which acts as a false barrier to its landing, so its kinetics means little for bulky precursors.", "network": "The steps were listed by rule: the loss of each ligand, the scissions of small fragments, chosen transfers of H and of ligands, and the ways to volatile products. A step outside that list may be faster. A metal complex or silane that any of our cycles doses is taken only in the pose in which it lands, even where a step makes it on the face. Some have a form that is lower by 0.2 to about 2 eV, so such a step can be far too slow.", "rates": "Harmonic transition-state theory, on the adsorbates' own modes less a saddle's lowest, with those under 50 cm⁻¹ raised to that, and ideal gases with their full entropy. There's no tunnelling, and equivalent paths count once. Diffusion and a molecule's landing in its adsorbed state are assumed to have no barrier. An atom joins or leaves a solid, with no barrier, as a bare adatom. On a flat face a lone one usually lies well above the solid, so the last ligand may leave more easily at a real step or island. A metal atom can also do so with one of the face's O, as at a kink, and in a further run with one halogen. Either can give etching, which may or may not be real. Where DFT's layers of a compound film's own elements, or of Al or Zn, gather into islands, atoms also pass straight between those and the solids, which can speed etching as well as growth, though a step's values are a lone adatom's. Other atoms first have to leave theirs.", "simulation": "Our own mean-field rate equations, with 15 sites a nm² and nothing fitted to measurements, ran from the clean face for up to 100 cycles. Residues can go on building up for thousands, so even a growth that isn't marked as still changing may later fall, or stop. By-products never return, one with a metal, Si or B but no C or H leaves no faster than its vapour pressure in that functional allows (where it isn't also a reactant, and the calculated solids and 100 Pa of O2 can make it up; RPBE's is often many powers of ten above the others', and can give false etching), and the face keeps its structure. In a cycle, residues stay on top and block the face, and a solid that their chemical potentials favour is only noted. The precursor was also run by itself, on the steps that all its cycles on this face share, and once more with its metal's carbides, nitrides, oxides and phosphides free to grow and one atomic layer of the film within reach. Any carbon of its own can also become graphite, with no barrier, in a third such run, and in no other. In those three its own O, and its N except on a nitride, are crowded as its other fragments are. No other solid has a surface of its own, so the model can miss the growth of an oxide that ends a real window. The cycles ended sooner only where they repeated exactly, or were very slow to integrate. Any others are marked as still changing if their deposit varied by over 5% plus 0.005 atoms a nm² in the last 30, unless they swing. A swing's mean can depend on the time steps. The metal and each calculated compound of the film's two elements can grow, with no barrier to nucleation or to mixing, though a bare metal atom reaches a compound only through its pure solid, and one atomic layer of the earlier film can react in each cycle, or in the whole of a reactant's run by itself. Many windows rest on that depth. Si or B that nothing takes up stays adsorbed, so its dose limits itself by assumption. Bare foreign adatoms that are under 1e-20 a site name no solid, unless the face also holds islands of them, or bare carbon chains.", "crowding": "A fragment's binding weakens as in DFT's layers of it, or of one with the same two or more atoms other than H, and steeply beyond the densest, which a small cell can make too sharp for a large ligand. Any other, and NH3, is raised by the layer's spreading pressure times its van der Waals footprint, and if it's volatile by at most its binding. Any attraction in DFT's layers is left out, unless single atoms gather into islands. A gas with a calculated vapour pressure counts as volatile above 1e-4 Pa, a sharp switch that can itself start or stop the growth. Only this cycle's own layers lend their curves, so another cycle on this face may crowd the same fragment differently. A molecule that may lie on top of the layer takes almost no room, so one that evaporates slowly can pile up past a layer. A metal complex's saddle is raised as its reactants are, and any other by the mean of its two sides. There are no hydrogen bonds between unlike species, so NH3 and H2O are hindered too much. In 5678 of our rev-vdW-DF2 calculations of a fragment or a saddle in a layer of another, made after this rule was chosen, the mean rise was 0.52 eV, and 0.80 eV by this rule, whose mean error was 0.50 eV (77% of the rises' mean size). 40% of those layers were of O, CO, Cl or F, and 75% on pure metals. A full layer can jam, since a step's products need their whole size in it, which can give a false lack of growth. Growth can be very sensitive to those sizes: making one residue 7% smaller cut one cycle's a hundredfold, and giving fragments that differ only in H their own sizes, in place of one, moved some onsets by over 200 K, in several functionals alike. The model also assumes that H crowds only H, that bare metal atoms crowd only each other, that a co-reactant's own O, N, halogen, Si, B, Al or Zn species crowd only each other (but for O beside a halide or oxide precursor), and that all the rest crowd each other. In DFT's layers those groups do crowd each other. The assumption stands in for a real layer's defects and for reactions on top of it, so the groups' amounts can add up to more than a real face holds. One further run has a single group."}, "checks_against_measurements": ["This model missed our pass mark against published processes (70% of each outcome right, and temperatures within 50 K, better than guessing their median and 75% in order). So did an earlier version, whose cases guided its changes. It ran at its own doses, on flat faces, and is fitted to no case, but wasn't built blind to any. Growth counted, self-limited or not, at any temperature that the paper tried, unless one foreign solid stayed favoured. The figures are rev-vdW-DF2's. Its new cases are too few for a pass. Of 6 processes that grew the metal, it grew it in 3, but all of those are just old cases with one more dose. In 6 that grew an oxide or a nitride, it grew no metal, but nothing else either. For 7 precursors, its temperatures of decomposition were a mean 219 K from the published ones (42% of the absolute temperature; +162 K with its sign), or 120 K (23%; +40 K) if their carbon can become graphite, against 85 K for guessing their median. Many of the published ones are only upper bounds, and one is disputed. On the old cases, which are no test of the changes, it grew the metal in 19 of the 24 that did (RPBE in 4, and rev-vdW-DF2 in 2 if every adsorbate crowds every other), and wrongly in 3 of the 11 that didn't. It was off by 78 K (16%; +58 K) in 18 lowest reported temperatures of growth, against 47 K for guessing, and by 267 K (50%; +255 K) in 8 of decomposition, or 126 K (24%; +37 K) with graphite, against 86 K. Temperatures outside 50 to 650 °C count as those ends, and without graphite 9 of the 15 precursors didn't decompose below 650 °C. Most of the processes that grew the metal burn the ligands of Ru, Rh or Ir, and none confirms the model's growth from a chloride, or of a silicide or an aluminide.", "Against the tabulated enthalpies of 26 whole reactions of 12 precursors (halides, carbonyls and RuO₄), for each molecule of precursor, the mean absolute error was 1.57 eV (47% of the mean size) in rev-vdW-DF2, 1.59 (47%) in r²SCAN+rVV10, 1.94 (57%) in optB88-vdW and 1.76 (52%) in RPBE. Every one was too far uphill in every method, so the methods' spread doesn't show this error. VASP repeated three of them in all but RPBE, and was a further 0.05 to 0.36 eV uphill (2% to 13% of the error). In rev-vdW-DF2, 93 differences between them of over 0.3 eV (5.1 on average) were 15% off, and 95% had the right sign. So rev-vdW-DF2 missed our pass mark (0.5 eV and 15%). For 3 that burn two precursors' ligands, the mean absolute error was 5.53 eV (8.9% of the mean size) in rev-vdW-DF2, 4.46 (7.1%) in r²SCAN+rVV10, 5.67 (9.1%) in optB88-vdW and 4.88 (7.8%) in RPBE. So rev-vdW-DF2 missed our pass mark (the same).", "Against 15 barriers of small molecules on Ru, Rh, Ir and NiAl, derived from measurements (three are those of functionals that match molecular beams, one of them RPBE), the mean absolute error was 0.41 eV (46% of the mean size) in rev-vdW-DF2, 0.50 (55%) in r²SCAN+rVV10, 0.35 (39%) in optB88-vdW and 0.16 (18%) in RPBE. On average rev-vdW-DF2 put the 7 from the gas 0.56 eV (77%) too low, the 5 splittings on the surface 0.29 eV (31%) too low and the 3 recombinations 0.28 eV (22%) too high. In rev-vdW-DF2, 29 differences between them of over 0.2 eV (0.87 on average) were 58% off, and 86% had the right sign. So rev-vdW-DF2 missed our pass mark (0.2 eV and 25%, with differences under 50% off and 85% right in sign). RPBE met it. Trends between faces are barely tested. No measured case had a halogen, a precursor or a large ligand, or was on Mo or a silicide.", "Against 9 binding energies of H, O and small molecules on Ru, Rh and Ir, derived from measurements, the mean absolute error was 0.33 eV (29% of the mean size) in rev-vdW-DF2, 0.49 (43%) in r²SCAN+rVV10, 0.33 (29%) in optB88-vdW and 0.29 (25%) in RPBE. In rev-vdW-DF2, all of them were too strong. RPBE's error is mostly that of NH₃ and two alkanes, which it binds too weakly or not at all. In rev-vdW-DF2, 7 differences between them of over 0.2 eV (0.61 on average) were 25% off, and 100% had the right sign. So rev-vdW-DF2 missed our pass mark (0.2 eV and 25%, with differences under 50% off and 85% right in sign). Trends between faces are barely tested. No measured case had a halogen, a precursor or a large ligand, or was on Mo or a compound."], "this_network": {"fragments": 23, "steps": {"with a saddle": 29, "dropped, since a fragment of theirs falls apart by itself": 1}, "layers": 7}, "how_steps_are_given": "Each functional's list is the reaction energy and the barrier (electronic, in eV), and log10 of the rate constant per second at 200, 300 and 400 °C. All are for the bare face, and count from reactants that lie apart, so crowding changes them. A rate is the constant times each reactant's coverage, and a landing's is for one site at its dose's pressure. The bonds and the prefactor are rev-vdW-DF2's, and the prefactor goes with the electronic barrier at 300 °C. The lists of fastest steps rank only scissions, chosen transfers and desorption, and not additions or most other reverse steps, which may be faster.", "cycle": {"simulation": "rev-vdW-DF2's at 175 °C", "outcome": "unlimited growth, off the film's composition, with solid NiCl2 favoured", "its last cycle's balance for each Ni atom, to two figures, without traces but with side reactions, which an endless supply of gas can make huge": "1.5 [NiCl2]2(g) + 0.28 SiH2Cl2(g) → Ni(s) + 2.1 NiCl2(g) + 0.28 SiCl4(g) + 0.43 Cl2(g) + 0.57 HCl(g)", "doubt": "For its gases to leave at 175 °C, the model's crowding has to weaken their binding: NiCl2's by at least 2.5 eV and Cl2's by at least 3.3 eV. On a real face they may stay, or react in another way.", "route": "One closed route along that cycle's net flows, for one unit of Ni. Others run beside it, so its net reaction needn't be the balance.", "net": {"reaction": "1/2 [NiCl2]2(g) + 1/2 SiH2Cl2(g) → Ni(s) + 1/2 SiCl4(g) + HCl(g)", "electronic energy, and free energy at 200, 300 and 400 °C with each gas at 1 bar, in eV": {"rev-vdW-DF2": [-1.67, -1.74, -1.75, -1.77], "r²SCAN+rVV10": [-1.35, -1.42, -1.43, -1.44], "optB88-vdW": [-1.55, -1.62, -1.63, -1.65], "RPBE": [-1.29, -1.36, -1.37, -1.38]}, "agreement": "The functionals agree on the sign at 300 °C, where they differ by up to 0.38 eV, or 25% of its mean size.", "by_other_methods": {"about": "Enthalpy at 298 K, partly from measurement. The gases and the solid's free atoms are in each method, in Gaussians, with rev-vdW-DF2's vibrations. The atoms condense by their elements' measured enthalpies of sublimation (CRC Handbook, 2000), and a compound forms from its elements in rev-vdW-DF2. It has no spin–orbit coupling, whose lowering of a heavy atom would put deposition further downhill. No rate or simulation uses it. Against the tabulated enthalpies of 12 reductions of gaseous halides and oxides by H₂, the mean absolute error was 0.46 eV (20% of the mean size) in ωB97M-V, 0.55 (23%) in ωB97M(2) and 0.35 (15%) in CCSD(T). So ωB97M-V missed our pass mark (0.5 eV and 15%). On the 26 reactions by which the slabs' methods were checked, the mean absolute error was 0.72 eV (21% of the mean size) in ωB97M-V, 0.85 (25%) in ωB97M(2) and 0.32 (9.4%) in CCSD(T). On the 3 that burn ligands, the mean absolute error was 1.68 eV (2.7% of the mean size) in ωB97M-V, 1.68 (2.7%) in ωB97M(2) and 0.32 (2.1%) in CCSD(T) (on the 1 that gave a value). No scored case had Rh or Ir. The double hybrid ωB97M(2) can break down on Ni and Co complexes: it gives 4.0 eV for Ni(CO)4 → Ni + 4 CO, over twice CCSD(T)'s 1.9. No scored case had Co.", "enthalpy_at_25_°C_eV": {"ωB97M-V": -1.38, "ωB97M(2)": -1.15}}}, "doses": [{"dose": "NiCl2", "sum": "1/2 [NiCl2]2(g) → NiCl2*", "steps": [{"step": "[NiCl2]2(g) → 2 NiCl2*", "times": "1/2", "rev-vdW-DF2": [-7.21, 0.0, 3.5, 2.4, 1.1], "r²SCAN+rVV10": [0.0], "optB88-vdW": [-7.01, 0.0, 3.4, 2.2, 0.9], "RPBE": [-5.23, 0.0, 0.0, -1.1, -2.0]}]}, {"dose": "SiH2Cl2", "sum": "NiCl2* + 1/2 SiH2Cl2(g) → Ni(s) + 1/2 SiCl4(g) + HCl(g)", "steps": [{"step": "SiH2Cl2(g) → SiH2Cl2*", "times": "1/2", "rev-vdW-DF2": [-0.4, 0.0, 4.9, 4.9, 4.8], "r²SCAN+rVV10": [-0.42, 0.0, 4.9, 4.9, 4.8], "optB88-vdW": [-0.49, 0.0, 4.9, 4.9, 4.8], "RPBE": [0.21, 0.21, -0.5, 0.1, 0.6]}, {"step": "SiH2Cl2* → SiHCl2* + H*", "times": "1/2", "rev-vdW-DF2": [-1.27, 0.18, 9.8, 10.1, 10.3], "r²SCAN+rVV10": [-1.47, 0.16, 10.0, 10.3, 10.5], "optB88-vdW": [-1.24, 0.27, 8.9, 9.4, 9.7], "RPBE": [-1.21, 0.28, 8.8, 9.3, 9.6], "bonds_at_the_saddle": "Si–H 1.56 Å", "log10_prefactor": 11.7}, {"step": "SiHCl2* → SiCl2* + H*", "times": "1/2", "rev-vdW-DF2": [-0.55, 0.32, 9.9, 10.4, 10.7], "r²SCAN+rVV10": [-0.65, 0.34, 9.7, 10.3, 10.6], "optB88-vdW": [-0.5, 0.44, 8.7, 9.4, 9.9], "RPBE": [-0.51, 0.48, 8.3, 9.0, 9.6], "bonds_at_the_saddle": "Si–H 1.90 Å", "log10_prefactor": 13.2}, {"step": "NiCl2* + H* → NiCl* + HCl*", "note": "Its top is the highest of several saddles.", "rev-vdW-DF2": [1.14, 1.18, 1.5, 5.0], "r²SCAN+rVV10": [1.37, 1.37, -0.5, 1.9], "optB88-vdW": [1.16, 1.21, 1.2, 3.3, 4.8], "RPBE": [0.94, 1.08, 2.6, 4.4, 5.8], "bonds_at_the_saddle": "Ni–Cl 2.37 Å, Cl–H 1.49 Å", "log10_prefactor": 14.0}, {"step": "NiCl* → Ni* + Cl*", "rev-vdW-DF2": [-0.16, 0.71, 5.0, 6.3, 7.2], "r²SCAN+rVV10": [-0.16, 0.83, 3.7, 5.3, 6.3], "optB88-vdW": [-0.19, 0.61, 6.0, 7.2, 8.0], "RPBE": [-0.22, 0.57, 6.5, 7.5, 8.3], "bonds_at_the_saddle": "Ni–Cl 3.47 Å", "log10_prefactor": 12.6}, {"step": "SiCl2* + Cl* → SiCl3*", "times": "1/2", "rev-vdW-DF2": [0.62, 0.77, 4.4, 5.8, 6.8], "r²SCAN+rVV10": [0.7, 0.87, 3.4, 5.0, 6.1], "optB88-vdW": [0.57, 0.78, 4.3, 5.7, 6.7], "RPBE": [0.89, 3.2, 4.8, 6.0], "bonds_at_the_saddle": "Si–Cl 2.98 Å", "log10_prefactor": 12.6}, {"step": "SiCl3* + Cl* → SiCl4*", "times": "1/2", "rev-vdW-DF2": [1.53, 2.05, -9.3, -5.5, -2.8], "r²SCAN+rVV10": [1.67, 2.28, -11.7, -7.5, -4.5], "optB88-vdW": [1.53, 2.07, -9.5, -5.7, -3.0], "RPBE": [1.28, 2.09, -9.7, -5.8, -3.1], "bonds_at_the_saddle": "Si–Cl 2.13 Å", "log10_prefactor": 12.5}, {"step": "SiCl4* → SiCl4(g)", "times": "1/2", "rev-vdW-DF2": [0.41, 0.41, 12.0, 12.5, 12.9], "r²SCAN+rVV10": [0.44, 0.44, 11.7, 12.3, 12.7], "optB88-vdW": [0.52, 0.52, 10.8, 11.5, 12.0], "RPBE": [-0.24, 0.0, 13.0, 13.1, 13.1], "log10_prefactor": 16.1}, {"step": "HCl* → HCl(g)", "rev-vdW-DF2": [0.28, 0.28, 11.5, 11.9, 12.1], "r²SCAN+rVV10": [0.29, 0.29, 11.3, 11.7, 12.0], "optB88-vdW": [0.31, 0.31, 11.2, 11.6, 11.9], "RPBE": [-0.04, 0.0, 13.0, 13.1, 13.1], "log10_prefactor": 14.3}, {"step": "Ni* → Ni(s)", "reaction_energy_eV": {"rev-vdW-DF2": 0.51, "r²SCAN+rVV10": 0.51, "optB88-vdW": 0.49, "RPBE": 0.59}}]}]}, "competing_reactions": {"fastest_steps_of_each_reactant_and_ligand": {"NiCl2*": [{"step": "NiCl2* → NiCl* + Cl*, with no saddle by assumption", "note": "Many starts of NiCl2* fell apart as they relaxed on the learned potential PET-MAD, so the simulation lets it split and rejoin with no saddle, beside any path that has one. DFT didn't test that.", "reaction_energy_eV": {"rev-vdW-DF2": -0.75, "r²SCAN+rVV10": -0.78, "optB88-vdW": -0.76, "RPBE": -0.87}}, {"step": "NiCl2* → NiCl* + Cl*", "rev-vdW-DF2": [-0.75, 0.2, 10.4, 10.8, 11.1], "r²SCAN+rVV10": [-0.78, 0.25, 9.9, 10.4, 10.7], "optB88-vdW": [-0.76, 0.21, 10.3, 10.7, 11.0], "RPBE": [-0.87, 0.18, 10.6, 11.0, 11.2], "bonds_at_the_saddle": "Ni–Cl 2.62 Å", "log10_prefactor": 12.6}, {"step": "NiCl2* + SiH3* → NiCl* + SiH3Cl*", "note": "In DFT further bonds parted beyond its top.", "rev-vdW-DF2": [7.3, 8.5, 9.1], "r²SCAN+rVV10": [0.74, 0.74, 5.6, 7.1, 8.2], "optB88-vdW": [0.54, 0.54, 7.8, 8.6, 9.0], "RPBE": [0.4, 0.44, 7.6, 8.3, 8.8], "bonds_at_the_saddle": "Ni–Cl 2.27 Å, Cl–Si 2.77 Å", "log10_prefactor": 13.6}, {"step": "NiCl2* → NiCl2(g)", "rev-vdW-DF2": [4.15, 4.15, -26.4, -18.8, -13.5], "r²SCAN+rVV10": [4.05, 4.05, -25.4, -18.0, -12.8], "optB88-vdW": [4.03, 4.03, -25.1, -17.8, -12.7], "RPBE": [2.95, 2.95, -13.6, -8.3, -4.6], "log10_prefactor": 17.6}], "SiH2Cl2*": [{"step": "SiH2Cl2* → SiH2Cl2(g)", "rev-vdW-DF2": [0.4, 0.4, 12.0, 12.5, 12.9], "r²SCAN+rVV10": [0.42, 0.42, 11.8, 12.3, 12.7], "optB88-vdW": [0.49, 0.49, 11.0, 11.7, 12.2], "RPBE": [-0.21, 0.0, 13.0, 13.1, 13.1], "log10_prefactor": 16.0}, {"step": "SiH2Cl2* → SiHCl2* + H*", "values": "as above"}, {"step": "SiH2Cl2* → SiH2Cl* + Cl*", "note": "In DFT further bonds parted beyond its top.", "rev-vdW-DF2": [-1.33, 0.32, 8.8, 9.3, 9.7], "r²SCAN+rVV10": [-1.51, 0.27, 9.3, 9.8, 10.1], "optB88-vdW": [-1.31, 0.41, 7.9, 8.6, 9.1], "RPBE": [-1.21, 0.51, 6.8, 7.7, 8.3], "bonds_at_the_saddle": "Si–Cl 2.07 Å", "log10_prefactor": 12.2}]}, "the_precursor_alone": {"about": "One dose and purge of the precursor on the clean face at 400 °C, in rev-vdW-DF2's simulation.", "gases_given_off_less_taken_up_per_nm2": {"NiCl2(g)": -32, "Cl2(g)": 17, "SiCl4(g)": 6.2, "[NiCl2]2(g)": -0.13, "SiCl2(g)": 0.024}, "left_on_each_nm2": {"Ni*": 7.8, "NiCl2*": 0.92}, "doubt": "For its gases to leave at 400 °C, the model's crowding has to weaken their binding: Cl2's by at least 2.6 eV. On a real face they may stay, or react in another way.", "one_of_its_routes": "NiCl2(g) → Ni* + Cl2(g)", "steps": [{"step": "NiCl2(g) → NiCl2*", "rev-vdW-DF2": [-4.15, 0.0, 3.4, 3.8, 3.8], "r²SCAN+rVV10": [-4.05, 0.0, 3.2, 3.8, 3.8], "optB88-vdW": [-4.03, 0.0, 3.5, 3.8, 3.8], "RPBE": [-2.95, 0.0, 3.9, 3.8, 3.8]}, {"step": "NiCl2* → NiCl* + Cl*, with no saddle by assumption", "values": "as above"}, {"step": "NiCl* → Ni* + Cl*", "values": "as above"}, {"step": "2 Cl* → Cl2(g)", "note": "No minimum was found for Cl2*, whose pieces stand for it.", "rev-vdW-DF2": [4.84, 4.84, -35.6, -26.7, -20.6], "r²SCAN+rVV10": [5.34, 5.34, -40.9, -31.1, -24.3], "optB88-vdW": [4.91, 4.91, -36.3, -27.3, -21.0], "RPBE": [4.3, 4.3, -29.9, -22.0, -16.5], "log10_prefactor": 15.8}]}, "by_thermodynamics": {"about": "Each reactant's most favourable overall reaction by itself or with the film, whatever its rate, among the calculated solids and this network's gases, by rev-vdW-DF2's free energy at 300 °C.", "NiCl2": {"reaction": "2 NiSi(s) + NiCl2(g) → 3/2 Ni2Si(s) + 1/2 SiCl4(g)", "electronic energy, and free energy at 200, 300 and 400 °C with each gas at 1 bar, in eV": {"rev-vdW-DF2": [-3.32, -2.82, -2.72, -2.62], "r²SCAN+rVV10": [-3.12, -2.62, -2.52, -2.42], "optB88-vdW": [-3.21, -2.71, -2.61, -2.51], "RPBE": [-2.79, -2.29, -2.2, -2.1]}, "agreement": "The functionals agree on the sign at 300 °C, where they differ by up to 0.52 eV, or 21% of its mean size."}, "SiH2Cl2": {"reaction": "1/2 NiSi(s) + SiH2Cl2(g) → 1/2 NiSi2(s) + 1/2 SiCl4(g) + H2(g)", "electronic energy, and free energy at 200, 300 and 400 °C with each gas at 1 bar, in eV": {"rev-vdW-DF2": [-0.1, -0.29, -0.32, -0.35], "r²SCAN+rVV10": [-0.14, -0.33, -0.36, -0.39], "optB88-vdW": [-0.02, -0.21, -0.24, -0.28], "RPBE": [0.04, -0.15, -0.18, -0.21]}, "agreement": "The functionals agree on the sign at 300 °C, where they differ by up to 0.18 eV, or 65% of its mean size."}}, "decomposition_in_the_gas": {"method": "Single points in Gaussian bases in our DFT code, on PBE0-D3(BJ) structures, for the single steps that a search with the learned potential OrbMol-v2 found likeliest. Saddles have transition-state theory's rates, and bonds that break without one a ceiling, from rejoining at every collision. The rates are for 10 Pa of the vapour in 100 Pa of N2, and are forward ones alone, so less is lost where the products rejoin. Surfaces, chains and routes of several steps aren't counted, and can be far faster. Against 5 measured rates of silanes' and aluminium alkyls' eliminations at high pressure, the rates were off by a mean factor of 18.1 in ωB97M-V, 19.8 in PBE0-D3(BJ) and 86.0 in r²SCAN-D4. As free-energy barriers, in ωB97M-V, 8 differences between them of over 0.2 eV (0.68 on average) were 29% off, and 100% had the right sign. So ωB97M-V missed our pass mark (tenfold, with differences under 50% off and 85% right in sign). No transition metal's rate was checked, nor the slowing at low pressure. These rates aren't in the simulation.", "NiCl2": {"fastest_at_400_°C": "NiCl2 → NiCl + Cl", "doubts": ["These are the rates of the route through single NiCl2 alone, and neither the vapour's rate nor a ceiling on it: at 300 °C it's mostly oligomers, which may decompose far faster by themselves."], "log10 of the calculated channels' forward rate per second at 200, 300 and 400 °C": {"ωB97M-V": [-29.8, -21.9, -16.8], "PBE0-D3(BJ)": [-31.4, -23.2, -17.9], "r²SCAN-D4": [-35.1, -26.2, -20.6], "ωB97M(2)": [-28.6, -20.9, -16.0], "CCSD(T)": [-32.5, -24.1, -18.7]}, "notes_on_the_results": {"doubts": ["The splitting of Ni2Cl4 isn't counted as decomposition. In ωB97M-V, under 0.1% of the formula units in 10 Pa are single NiCl2 at 100 °C, and 96.7% at 400 °C. The total lacks their reactions with each other, and the oligomers' own channels."]}}, "SiH2Cl2": {"fastest_at_400_°C": "SiH2Cl2 → SiHCl + HCl", "log10 of the calculated channels' forward rate per second at 200, 300 and 400 °C": {"ωB97M-V": [-18.9, -13.3, -9.4], "PBE0-D3(BJ)": [-17.4, -12.1, -8.4], "r²SCAN-D4": [-18.2, -12.7, -8.9], "ωB97M(2)": [-19.7, -14.0, -10.0], "CCSD(T)": [-19.3, -13.6, -9.7]}}}}, "simulated_growth": {"about": "Simulated every 25 °C. Growth is the metal's atoms a nm² in the last cycle, and counts from 0.15. It's unlimited, as in chemical vapour deposition, if it's over 30 or if a dose of the precursor by itself still deposits over a quarter as much after 200 to 1,900 s of it, on the shared steps, which lack any traps or routes that this cycle's add. That deposit may then still be changing, by tenfold or more. What one reactant deposits otherwise is named at about that share, and etching is a net loss of the metal. Such rates assume an endless supply of gas. Self-limited growth needn't be saturated, since the cycle may clear the residues that stop a reactant by itself. A window is where growth is self-limited, the metal's share of the deposit is within 9 at.% of the film's, the precursor doesn't go on depositing with its residues, and no foreign solid is named. One is named only if it's favoured at the end of every dose (in unlimited growth, of the precursor's), among the elements and the incomplete set of compounds, nearly all binary, that were calculated. The face also has to hold over one atom a nm² of each of its foreign elements, even if only in whole ligands, so a solid may be favoured within a window too. Of several, the one that gains most for each of its atoms is named, though another may be more stable. All four functionals put every checked deposition from a halide, a carbonyl or RuO4 too far uphill, by about half of its enthalpy's mean size, so a lack of growth, or etching, may be false even where they agree.", "doubt": "At 375 to 650 °C in rev-vdW-DF2; 425 to 525 °C in r²SCAN+rVV10; 375 to 400 °C in optB88-vdW the deposit's ratio of Si to Ni is over an eighth off 1, so some or all of it is another silicide or the metal, though it counts as NiSi. For this halide the functionals may err downhill. rev-vdW-DF2's enthalpy of NiCl2(g) → Ni(s) + Cl2(g) at 25 °C is 0.29 eV, 63% under CCSD(T)'s 0.78 (which uses the metal's measured sublimation), and optB88-vdW's is near it. So their growth, above all by the precursor alone, may be false or begin too cold. Any metal from the precursor by itself grows at this compound face's rates, though it would soon cover the face, so such growth may be false. In rev-vdW-DF2 NiCl2's dose is over 10,000 times its vapour pressure at 50 to 275 °C, so it would probably just condense there. The model doesn't let it, so any growth there may be false. Growth counts as self-limited at 225 to 525 °C in optB88-vdW, though it's unlimited at a lower temperature. Only thresholds tell the two apart, so it may still rise in step with the dose. In rev-vdW-DF2 at 275 to 400 °C a dose converts or removes nearly all of the main solid in the one layer within reach, so with a deeper reach it might go on.", "rev-vdW-DF2": {"outcomes": {"50 to 150 °C": "no growth of NiSi, with solid NiCl2 favoured", "175 to 250 °C": "unlimited growth, off the film's composition, with solid NiCl2 favoured", "275 to 300 °C": "unlimited growth, off the film's composition, with solid NiCl2 favoured; a dose converts or removes nearly all of the main solid within reach, so the amounts may depend on that assumed depth", "325 to 350 °C": "unlimited growth, off the film's composition; a dose converts or removes nearly all of the main solid within reach, so the amounts may depend on that assumed depth", "375 to 650 °C": "unlimited growth; a dose converts or removes nearly all of the main solid within reach, so the amounts may depend on that assumed depth"}, "°C": [100, 150, 200, 250, 300, 350, 400], "Ni in a cycle": [0, 0.11, 0.95, 8.5, 20, 25, 33], "Si in a cycle": [0, 0, 0, 10, 17, 27], "Ni from the precursor alone": [0.026, 0.023, 0.59, 3.0, 6.7, 11, 16], "still_changing_in_the_last_cycle": "125 °C", "where_the_layer_swings_from_cycle_to_cycle_so_that_the_last_ones'_mean_is_given": "250 °C", "at_150_°C_where_the_cycles_give_no_growth": {"left_on_each_nm2": {"Ni*": 7.8, "NiCl2*": 4.5, "SiCl3*": 3.3}, "most_limiting_step": "SiH2Cl2* → SiHCl2* + H*, in the dose and purge of SiH2Cl2. Its barrier on the bare face is 0.18 eV. Made ten times faster both ways, it raises the growth a few cycles later from 0.11 to 0.25, the most of 8 tried that pile up no residue. Over the last 20 of 200 more cycles the mean growth is 0.25 with that haste, and 0.11 without."}}, "r²SCAN+rVV10": {"outcomes": {"50 to 225 °C": "no growth of NiSi, with solid NiCl2 favoured", "250 to 275 °C": "self-limited growth, off the film's composition, with solid NiCl2 favoured", "300 to 400 °C": "self-limited growth, off the film's composition; a dose converts or removes nearly all of the main solid within reach, so the amounts may depend on that assumed depth", "425 to 650 °C": "self-limited growth; a dose converts or removes nearly all of the main solid within reach, so the amounts may depend on that assumed depth"}, "°C": [100, 150, 200, 250, 300, 350, 400], "Ni in a cycle": [0, 0, 0.005, 0.22, 1.3, 6.1, 8.1], "Si in a cycle": [0, 0, 0, 0, 0.59, 3.2, 5.4], "Ni from the precursor alone": [0, 0, 0, -0.012, 0.0057, 0, 0], "at_225_°C_where_the_cycles_give_no_growth": {"left_on_each_nm2": {"Ni*": 7.8, "NiCl2*": 3.8, "SiCl3*": 3.2, "NiCl*": 0.49}, "most_limiting_step": "SiH2Cl2* → SiHCl2* + H*, in the dose and purge of SiH2Cl2. Its barrier on the bare face is 0.16 eV. Made ten times faster both ways, it raises the growth a few cycles later from 0.1 to 0.29, the most of 7 tried that pile up no residue. Over the last 20 of 200 more cycles the mean growth is 0.29 with that haste, and 0.1 without."}}, "optB88-vdW": {"outcomes": {"50 to 175 °C": "no growth of NiSi, with solid NiCl2 favoured", "200 °C": "unlimited growth, off the film's composition, with solid NiCl2 favoured", "225 to 250 °C": "self-limited growth, off the film's composition", "275 to 350 °C": "self-limited growth, off the film's composition; a dose converts or removes nearly all of the main solid within reach, so the amounts may depend on that assumed depth", "375 to 525 °C": "self-limited growth; a dose converts or removes nearly all of the main solid within reach, so the amounts may depend on that assumed depth", "550 to 650 °C": "unlimited growth; a dose converts or removes nearly all of the main solid within reach, so the amounts may depend on that assumed depth"}, "°C": [100, 150, 200, 250, 300, 350, 400], "Ni in a cycle": [0.0082, 0.037, 0.26, 1.6, 9.4, 14, 22], "Si in a cycle": [0, 0, 0, 0, 4.8, 8.7, 19], "Ni from the precursor alone": [0, 0.0091, 0.068, 0.3, 0.74, 2.3], "at_175_°C_where_the_cycles_give_no_growth": {"left_on_each_nm2": {"Ni*": 7.0, "NiCl2*": 4.3, "SiCl3*": 3.3}, "most_limiting_step": "2 Cl* → Cl2(g), in the dose and purge of NiCl2. Its barrier on the bare face is 4.91 eV. Made ten times faster both ways, it raises the growth a few cycles later from 0.1 to 0.3, the most of 8 tried that pile up no residue. Over the last 20 of 200 more cycles the mean growth is 0.3 with that haste, and 0.099 without."}}, "RPBE": {"outcomes": {"50 to 500 °C": "no growth of NiSi", "525 to 625 °C": "self-limited growth, off the film's composition", "650 °C": "unlimited growth, off the film's composition"}, "°C": [100, 150, 200, 250, 300, 350, 400], "Ni in a cycle": [0, 0, 0, 0.0068, 0.013, 0.022, 0.039], "Si in a cycle": [0, 0, 0, 0, 0.005, 0.0078, 0.014], "Ni from the precursor alone": [0, -0.022, -0.045, -0.03, 0, 0, 0], "still_changing_in_the_last_cycle": "200 °C", "at_400_°C_where_the_cycles_give_no_growth": {"left_on_each_nm2": {"Ni*": 7.8, "NiCl*": 4.7}, "most_limiting_step": "SiH2Cl2* → SiHCl2* + H*, in the dose and purge of SiH2Cl2. Its barrier on the bare face is 0.28 eV. Made ten times faster both ways, it raises the growth a few cycles later from 0.039 to 0.56, the most of 11 tried that pile up no residue. Over the last 20 of 200 more cycles the mean growth is 0.56 with that haste, and 0.039 without."}}, "rev-vdW-DF2, if every adsorbate crowds every other": {"50 to 150 °C": "no growth of NiSi, with solid NiCl2 favoured", "175 °C": "no growth of NiSi", "200 to 300 °C": "unlimited growth, off the film's composition, with solid NiCl2 favoured", "325 to 650 °C": "unlimited growth, off the film's composition"}, "rev-vdW-DF2, if a metal atom can join or leave the film with one halogen, as at a kink": {"50 to 125 °C": "no growth of NiSi, with solid NiCl2 favoured", "150 to 250 °C": "unlimited growth, off the film's composition, with solid NiCl2 favoured", "275 to 300 °C": "unlimited growth, off the film's composition, with solid NiCl2 favoured; a dose converts or removes nearly all of the main solid within reach, so the amounts may depend on that assumed depth", "325 to 350 °C": "unlimited growth, off the film's composition; a dose converts or removes nearly all of the main solid within reach, so the amounts may depend on that assumed depth", "375 to 650 °C": "unlimited growth; a dose converts or removes nearly all of the main solid within reach, so the amounts may depend on that assumed depth"}}, "one_simulated_cycle": {"about": "Cycle 100 of rev-vdW-DF2's simulation at 175 °C, on each nm². Only the largest amounts are given.", "doses": [{"dose": "NiCl2", "gases_given_off_less_taken_up": {"NiCl2(g)": 0.66, "[NiCl2]2(g)": -0.5, "Cl2(g)": 0.14, "SiCl4(g)": 0.0084}, "left_after_its_purge": {"Ni*": 7.8, "NiCl2*": 4.5, "SiCl3*": 3.2}, "change_in_solids": {"Ni(s)": 0.17}}, {"dose": "SiH2Cl2", "gases_given_off_less_taken_up": {"HCl(g)": 0.19, "SiH2Cl2(g)": -0.093, "SiCl4(g)": 0.085, "NiCl2(g)": 0.012}, "left_after_its_purge": {"Ni*": 7.8, "NiCl2*": 4.2, "SiCl3*": 3.3}, "change_in_solids": {"Ni(s)": 0.16}}]}, "simulated_window_up_to_400_°C": {"rev-vdW-DF2": "none", "r²SCAN+rVV10": "none", "optB88-vdW": "375 to 400 °C", "RPBE": "none", "agreement": "The functionals disagree on whether there is one.", "rev-vdW-DF2, if every adsorbate crowds every other": "none", "rev-vdW-DF2, if a metal atom can join or leave the film with one halogen, as at a kink": "none", "self-limited growth, without the window's other conditions": {"rev-vdW-DF2": "none", "r²SCAN+rVV10": "250 to 400 °C", "optB88-vdW": "225 to 400 °C", "RPBE": "none"}}}